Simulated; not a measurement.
{"material": "amorphous SiO₂/largely crystalline HfO₂ with an oxide layer of 75% Pa and 25% V", "family": "dipole layers between amorphous silica and largely crystalline hafnia", "design": {"dopant": "V", "codopant": "Pa", "share": 75}, "added_cations_1e14_per_cm2": {"Pa": 5.44, "V": 1.81}, "method": "Learned potentials made this structure. NEP89 quenched the two films, and PET-MAD relaxed them, and then, with every mass set to 25 u, melted the middle of the stack at 5000 K, held it at 3200 K for 4.5 ps, cooled it to 1400 K in 9 ps and then to 100 K, and relaxed it. r²SCAN at 500 eV (PAW, Γ point, dipole correction) then relaxed it for up to 12 steps, towards 0.12 eV/Å. Atoms tagged 0 stayed where the potentials put them, and those tagged 2 moved as one body. The undoped stacks' and crystalline oxides' values were calculated beforehand in the DFT code, with the same PAW files. A threshold shift is the vacuum step of a blank, which is the same stack with a layer of HfO₂, less this stack's.", "check_against_measurements": "This method missed its check: for six elements, differences between mean shifts were 0.32 V off, where 0.25 was allowed and predicting no change gives 0.44. That supports a large change's direction, and not its size. The other quantities are unchecked. No measured shift was compared for Pa. No measured shift was compared for V.", "limits": "There is no silicon channel, gate metal or fixed charge, and the layer was put at the interface by hand. The potentials have no explicit long-range electrostatics. PET-MAD's energies favour large dipoles more than r²SCAN's do, so it probably exaggerates differences between layers. The slab's free faces can set its gap. The melt's height is fixed by an assumed volume for each oxide, which the added thickness mostly repeats.", "note": "This is one small glass. Its step scatters from glass to glass by 0.6 to 1.2 V, depending on the layer, so only the mean of many is a prediction. A state's shares are as the DFT code divides it among the atoms, and another division would give other shares.", "zero_of_the_shifts": "The blank only adds HfO₂ to HfO₂, which should shift nothing, yet its vacuum step lies 0.26 ± 0.05 V from that of the stack with no layer, for an unknown cause. So the zero of these shifts is unsure by about that much, and those from the blank were mostly more negative than the measured ones.", "threshold_shift_of_all_cells_V": {"mean": -0.267, "standard_error": 0.06, "cells": 127, "mean_from_the_stack_with_no_layer": -0.001}, "r2SCAN": {"vacuum_step_hafnia_less_silica_eV": -0.661, "slab_gap_eV": 1.98, "highest_filled_state_shares": {"O": 0.94, "Si": 0.0, "Hf": 0.05, "V": 0.0, "Pa": 0.01}, "lowest_empty_state_shares": {"O": 0.26, "Si": 0.01, "Hf": 0.01, "V": 0.62, "Pa": 0.1}, "threshold_shift_V": 0.113, "largest_force_left_eV_per_angstrom": 1.425, "dopants": {"Pa": {"effective_coordination_number": 5.44, "oxygen_bond_angstrom": 2.189, "share_of_its_oxygens_on_Si": 0.17, "share_of_its_oxygens_on_Hf": 0.67}, "V": {"effective_coordination_number": 4.03, "oxygen_bond_angstrom": 1.73, "share_of_its_oxygens_on_Si": 0.44, "share_of_its_oxygens_on_Hf": 0.22}}, "Si_O_Si_bridges": 43, "oxygens_on_one_Si": 10, "O_O_bonds": 0}, "structure_from_the_learned_potentials": {"cell_angstrom": [10.5, 10.5, 30.0], "elements": "O O Si Si O O O O O Si O O O Si Si Si O O Si O Si O O Si O Si O Si O O O O O O O Si Si O Si O Si Si Si O O O Si Si O Si O O O O Si O O Si O O O O O O Si O O O O O Si O Hf O O O O Hf Hf Hf O O O O O Hf O Hf O Hf O O O O Hf Hf O O Hf O O O Hf Hf Hf O O O O Hf O O Hf O O Hf Hf O O O O O O O O Hf O Hf O O O O Hf O O O Hf Hf O Hf O O Hf O O V O Pa O O O Pa O Pa O O O V O O O O O O Pa Pa O Pa O O O O", "tags": "0101110001010011111010110011101101100000001000010100000110111011010100112212122211112121211122221212111212221122211211221221111211121221222112121111111111111111111111111111", "positions_angstrom": [[4.548, 9.423, 6.387], [9.967, 3.717, 9.267], [1.286, 8.733, 8.996], [0.719, 2.804, 9.736], [3.173, 1.747, 13.404], [2.947, 1.25, 10.846], [8.358, 1.677, 8.558], [8.595, 7.397, 7.851], [8.01, 4.345, 7.663], [4.317, 6.736, 10.388], [7.079, 8.586, 5.898], [0.294, 2.42, 11.238], [4.397, 6.359, 8.774], [4.321, 5.8, 7.278], [6.394, 8.029, 12.252], [2.56, 0.707, 12.326], [8.622, 8.798, 9.865], [9.015, 10.45, 20.826], [8.004, 5.523, 11.445], [0.946, 1.65, 8.54], [9.321, 7.424, 9.304], [2.76, 8.645, 8.309], [6.802, 0.585, 10.033], [2.5, 6.019, 14.629], [8.089, 6.135, 5.672], [7.242, 4.876, 6.318], [7.29, 9.408, 11.989], [3.447, 2.487, 9.934], [9.441, 8.651, 14.568], [6.336, 0.711, 5.416], [5.452, 7.794, 10.932], [2.914, 7.409, 10.85], [6.229, 2.314, 7.455], [7.368, 6.74, 12.356], [3.34, 4.959, 18.699], [0.662, 1.818, 6.929], [0.393, 9.435, 6.322], [3.767, 2.085, 8.39], [6.037, 2.273, 5.857], [2.039, 2.406, 6.353], [8.977, 3.139, 8.127], [6.831, 1.205, 8.456], [10.138, 1.243, 12.121], [0.237, 0.528, 6.023], [6.647, 10.227, 7.835], [4.456, 2.57, 5.717], [3.451, 2.866, 6.972], [7.965, 10.068, 10.635], [1.895, 8.942, 5.88], [2.184, 8.614, 11.618], [9.952, 2.892, 6.844], [6.951, 3.549, 5.346], [3.434, 4.455, 7.254], [9.718, 8.455, 5.728], [8.378, 7.651, 6.264], [4.83, 3.015, 10.55], [2.179, 3.522, 9.871], [3.227, 8.516, 6.735], [9.274, 0.365, 11.093], [9.108, 1.573, 13.314], [6.473, 1.217, 13.87], [3.613, 6.975, 6.408], [6.806, 4.762, 10.627], [4.402, 5.421, 11.318], [6.135, 9.835, 6.337], [8.947, 6.22, 10.32], [0.512, 7.299, 9.173], [0.972, 8.12, 12.58], [0.296, 9.447, 7.935], [5.799, 5.492, 6.712], [5.484, 4.221, 11.412], [1.429, 9.442, 10.423], [1.368, 0.142, 23.124], [5.202, 8.896, 22.645], [9.43, 9.356, 18.574], [10.499, 0.146, 24.597], [6.633, 9.336, 16.075], [9.205, 1.892, 24.225], [1.367, 7.142, 23.123], [9.205, 8.89, 24.227], [0.216, 0.461, 16.407], [8.57, 1.628, 18.894], [0.936, 3.879, 17.111], [3.013, 5.771, 16.124], [5.248, 7.145, 24.603], [0.455, 9.206, 17.347], [8.059, 0.142, 24.653], [4.668, 4.967, 20.388], [2.48, 1.892, 22.841], [7.581, 10.333, 19.397], [1.679, 7.544, 20.9], [5.736, 3.275, 16.37], [0.0, 7.145, 24.598], [8.059, 3.643, 24.652], [3.952, 8.891, 24.228], [6.616, 7.142, 23.129], [7.88, 5.499, 19.689], [10.452, 5.398, 22.64], [4.508, 4.795, 17.017], [7.728, 1.892, 22.841], [8.692, 3.902, 17.715], [0.641, 7.262, 17.124], [3.224, 8.287, 19.741], [1.367, 3.642, 23.124], [1.8, 3.669, 19.16], [8.059, 7.141, 24.654], [5.248, 0.144, 24.602], [7.728, 5.393, 22.84], [9.066, 4.012, 15.245], [10.113, 1.704, 20.576], [7.73, 8.892, 22.841], [5.248, 3.644, 24.604], [3.952, 5.392, 24.23], [8.834, 3.412, 20.743], [6.094, 3.492, 20.887], [3.952, 1.891, 24.23], [4.744, 1.62, 16.98], [4.681, 6.938, 20.175], [10.453, 8.896, 22.641], [5.202, 5.397, 22.646], [1.049, 0.242, 21.069], [10.499, 3.644, 24.596], [2.807, 3.643, 24.652], [0.893, 3.592, 20.985], [6.04, 1.35, 18.599], [7.463, 3.421, 19.285], [6.389, 0.337, 20.974], [6.617, 0.141, 23.13], [3.732, 8.321, 17.694], [3.426, 3.393, 20.692], [6.753, 8.584, 18.97], [2.807, 0.142, 24.652], [9.7, 5.364, 20.666], [10.452, 1.897, 22.639], [2.481, 8.892, 22.837], [0.924, 2.592, 14.748], [9.204, 5.392, 24.226], [6.616, 3.643, 23.129], [5.201, 1.898, 22.646], [6.896, 6.751, 18.368], [9.424, 7.304, 20.739], [2.806, 7.142, 24.651], [0.024, 8.943, 20.481], [2.48, 5.392, 22.839], [0.845, 6.365, 14.654], [2.474, 2.958, 14.499], [0.381, 5.272, 19.096], [7.574, 10.168, 14.494], [0.977, 0.498, 12.675], [4.222, 10.492, 15.952], [5.825, 4.755, 18.668], [9.848, 2.192, 16.891], [5.884, 3.8, 12.918], [4.539, 1.473, 20.454], [8.403, 6.735, 17.116], [8.582, 4.436, 12.487], [3.809, 10.085, 20.294], [0.521, 8.1, 14.267], [3.52, 2.069, 18.488], [3.138, 9.679, 12.397], [5.591, 6.506, 16.724], [1.488, 8.967, 15.278], [0.638, 2.015, 18.853], [3.307, 2.946, 15.992], [7.643, 3.178, 14.065], [4.536, 8.408, 15.815], [5.873, 8.448, 13.728], [10.091, 5.545, 16.931], [1.514, 9.206, 18.944], [2.604, 4.6, 13.819], [3.35, 7.288, 14.141], [8.122, 1.409, 15.82]]}, "structure_after_r2SCAN": {"cell_angstrom": [10.5, 10.5, 30.0], "elements": "O O Si Si O O O O O Si O O O Si Si Si O O Si O Si O O Si O Si O Si O O O O O O O Si Si O Si O Si Si Si O O O Si Si O Si O O O O Si O O Si O O O O O O Si O O O O O Si O Hf O O O O Hf Hf Hf O O O O O Hf O Hf O Hf O O O O Hf Hf O O Hf O O O Hf Hf Hf O O O O Hf O O Hf O O Hf Hf O O O O O O O O Hf O Hf O O O O Hf O O O Hf Hf O Hf O O Hf O O V O Pa O O O Pa O Pa O O O V O O O O O O Pa Pa O Pa O O O O", "tags": "0101110001010011111010110011101101100000001000010100000110111011010100112212122211112121211122221212111212221122211211221221111211121221222112121111111111111111111111111111", "positions_angstrom": [[4.548, 9.423, 6.387], [9.966, 3.72, 9.262], [1.286, 8.733, 8.996], [0.716, 2.809, 9.738], [3.367, 1.586, 13.218], [2.898, 1.186, 10.737], [8.358, 1.677, 8.558], [8.595, 7.397, 7.851], [8.01, 4.345, 7.663], [4.334, 6.745, 10.372], [7.079, 8.586, 5.898], [0.268, 2.451, 11.246], [4.397, 6.359, 8.774], [4.321, 5.8, 7.278], [6.38, 8.106, 12.184], [2.562, 0.597, 12.207], [8.598, 8.774, 9.857], [9.394, 10.463, 20.498], [8.017, 5.556, 11.435], [0.946, 1.65, 8.54], [9.334, 7.417, 9.296], [2.76, 8.645, 8.309], [6.805, 0.606, 10.033], [2.801, 5.92, 14.18], [8.089, 6.135, 5.672], [7.242, 4.876, 6.318], [7.312, 9.474, 11.966], [3.43, 2.471, 9.923], [9.747, 8.827, 14.53], [6.336, 0.711, 5.416], [5.408, 7.884, 10.891], [2.877, 7.302, 10.773], [6.229, 2.314, 7.455], [7.318, 6.793, 12.257], [3.709, 5.098, 18.357], [0.662, 1.818, 6.929], [0.393, 9.435, 6.322], [3.767, 2.085, 8.39], [6.037, 2.273, 5.857], [2.039, 2.406, 6.353], [8.977, 3.139, 8.127], [6.831, 1.205, 8.456], [10.13, 1.224, 12.071], [0.237, 0.528, 6.023], [6.647, 10.227, 7.835], [4.456, 2.57, 5.717], [3.451, 2.866, 6.972], [7.99, 10.08, 10.592], [1.895, 8.942, 5.88], [2.178, 8.475, 11.619], [9.952, 2.892, 6.844], [6.951, 3.549, 5.346], [3.434, 4.455, 7.254], [9.718, 8.455, 5.728], [8.378, 7.651, 6.264], [4.822, 2.99, 10.534], [2.179, 3.522, 9.885], [3.227, 8.516, 6.735], [9.337, 0.357, 10.974], [8.98, 1.485, 13.21], [6.506, 1.254, 14.682], [3.613, 6.975, 6.408], [6.905, 4.666, 10.606], [4.546, 5.435, 11.287], [6.135, 9.835, 6.337], [8.974, 6.209, 10.31], [0.512, 7.299, 9.173], [0.992, 8.0, 12.608], [0.296, 9.447, 7.935], [5.799, 5.492, 6.712], [5.546, 4.176, 11.357], [1.406, 9.369, 10.456], [1.723, 0.148, 22.761], [5.558, 8.902, 22.281], [9.873, 9.494, 18.199], [10.854, 0.151, 24.233], [6.807, 9.227, 16.018], [9.56, 1.897, 23.861], [1.722, 7.148, 22.759], [9.56, 8.896, 23.863], [1.224, 0.597, 16.364], [9.121, 1.658, 18.608], [1.332, 3.971, 16.776], [3.482, 5.797, 15.648], [5.603, 7.15, 24.24], [0.925, 9.27, 17.054], [8.415, 0.147, 24.289], [5.066, 4.943, 20.068], [2.835, 1.898, 22.477], [8.013, 10.389, 18.998], [2.104, 7.447, 20.617], [6.384, 3.488, 15.916], [0.355, 7.15, 24.234], [8.414, 3.648, 24.288], [4.307, 8.896, 23.864], [6.971, 7.148, 22.766], [8.181, 5.49, 19.414], [10.807, 5.403, 22.276], [4.866, 4.78, 16.704], [8.083, 1.898, 22.477], [9.252, 3.879, 17.542], [0.621, 7.46, 16.304], [3.629, 8.237, 19.486], [1.722, 3.648, 22.76], [2.146, 3.867, 18.83], [8.414, 7.147, 24.29], [5.603, 0.149, 24.238], [8.084, 5.399, 22.476], [9.331, 3.718, 15.138], [10.523, 1.728, 20.244], [8.085, 8.897, 22.477], [5.603, 3.649, 24.24], [4.307, 5.397, 23.866], [9.19, 3.414, 20.452], [6.443, 3.447, 20.518], [4.308, 1.896, 23.866], [5.378, 1.573, 16.431], [5.258, 6.92, 19.702], [10.808, 8.902, 22.277], [5.557, 5.402, 22.282], [1.423, 0.236, 20.69], [10.854, 3.649, 24.232], [3.162, 3.648, 24.288], [1.223, 3.73, 20.631], [6.621, 1.403, 18.145], [7.88, 3.403, 18.944], [6.758, 0.394, 20.551], [6.972, 0.147, 22.766], [3.922, 8.147, 17.436], [3.775, 3.406, 20.26], [7.281, 8.59, 18.712], [3.163, 0.147, 24.288], [10.049, 5.368, 20.332], [10.807, 1.902, 22.275], [2.836, 8.898, 22.473], [1.29, 2.629, 14.583], [9.559, 5.397, 23.862], [6.971, 3.648, 22.766], [5.556, 1.903, 22.282], [7.135, 6.748, 18.173], [9.783, 7.309, 20.391], [3.162, 7.147, 24.287], [0.369, 8.939, 20.162], [2.835, 5.398, 22.475], [1.161, 6.121, 14.379], [2.848, 2.907, 14.237], [0.729, 5.439, 18.704], [7.847, 10.058, 14.576], [0.984, 0.509, 12.634], [4.42, 10.37, 15.876], [6.179, 4.649, 18.332], [10.432, 2.112, 16.664], [5.941, 3.688, 12.853], [4.975, 1.496, 19.988], [8.624, 6.519, 16.824], [8.571, 4.579, 12.604], [4.199, 10.108, 19.807], [0.763, 7.98, 14.368], [4.234, 2.149, 17.981], [3.146, 9.591, 12.304], [5.856, 6.533, 16.511], [1.959, 8.944, 14.957], [1.159, 2.116, 18.586], [3.913, 2.968, 15.606], [7.659, 3.231, 14.087], [4.634, 8.309, 15.554], [5.944, 8.497, 13.698], [10.355, 5.499, 16.585], [1.865, 8.964, 18.675], [2.979, 4.463, 13.433], [3.534, 7.216, 13.611], [8.878, 0.79, 15.95]]}, "run_times": ["melt and quench of 2 cells with the learned potential PET-MAD, 64 runs (172 atoms): 1,989 to 6,439 s each on 4 vCPUs (AMD EPYC, Intel Xeon).", "r²SCAN relaxation, 128 runs (172 atoms): 423 to 2,079 s each on 16 vCPUs (AMD EPYC, Intel Xeon).", "HSE06 single point, 4 runs (172 atoms): 623 to 1,666 s each on 16 vCPUs (AMD EPYC, Intel Xeon)."]}